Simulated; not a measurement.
{"series": "on β-Si₃N₄(0001) with 6.0 NH₂ and 6.0 NH per nm²: first MMe₃ binds at N–H and loses Me as CH₄; and in this step NH₃ replaces the grafted group's Me with NH₂, releasing CH₄, helped by one NH₃ from the gas, which passes the proton on", "what_changes": "the central atom M", "about": "These values are gathered from the members' own records, and the series may have further members that aren't given here. A pair of members is compared in the methods that have both. The methods disagree on it if two put it in opposite orders, each by more than any stated margin, and it's otherwise too close to tell if one is within that margin. Signs are counted likewise. A percentage is null where the mean size is within the margin. Agreement between methods doesn't show that they're right.", "quantities": [{"quantity": "the barrier from the lowest earlier minimum on the surface to the saddle, in eV", "methods_and_checks": ["Plane-wave PAW DFT on slabs in the DFT code, with no zero-point terms. A learned potential proposed the structures, r²SCAN+rVV10 converged them, and any other method is a single point on those. This sort of step missed our check against measurements. Against 4 measured apparent activation energies, of silanes with silica's OH and of water with Al–CH₃, with zero-point terms added, r²SCAN+rVV10 was off by 0.27 eV on average (31% of their mean size), and too low in 2. On the same structures the error was 0.26 eV (30%) in HSE06-D3(BJ), 0.28 eV (33%) in rev-vdW-DF2, 0.48 eV (56%) in RPBE. Of 5 differences over 0.3 eV between those cases, r²SCAN+rVV10 had the right sign in 3, and was off by 0.45 eV (55%) on average. One reference was measured in supercritical CO₂, and one is our slope through two measured rates. No barrier of a metal precursor, or on a nitride, was checked. As a rough test of energies, one molecule's ligand exchanges in r²SCAN+rVV10 released this share of a whole cycle's measured heat, which includes the film's condensation: 72% for Al₂O₃. RPBE has no dispersion term, so can put a state that dispersion binds, as it does a large adsorbed molecule, far too high. The methods' agreement is therefore also counted without it."], "members": [{"member": "Al", "note": "Its own record lists a doubt.", "r²SCAN+rVV10": 1.53, "HSE06-D3(BJ)": 1.6, "rev-vdW-DF2": 1.38, "RPBE": 1.27, "ωB97M-V": 1.9}, {"member": "In", "r²SCAN+rVV10": 1.34, "HSE06-D3(BJ)": 1.45, "rev-vdW-DF2": 1.35, "RPBE": 1.4, "ωB97M-V": 1.51}], "agreement": {"margin": 0.03, "all methods but RPBE": {"on_each_member's_sign": {"agree": 2, "disagree": 0}, "on_each_pair's_order": {"agree": 0, "disagree": 0, "too_close_to_tell": 1}}, "all methods": {"on_each_member's_sign": {"agree": 2, "disagree": 0}, "on_each_pair's_order": {"agree": 0, "disagree": 1}}, "HSE06-D3(BJ) against r²SCAN+rVV10": {"on_each_member's_sign": {"agree": 2, "disagree": 0}, "on_each_pair's_order": {"agree": 1, "disagree": 0}, "mean_difference": 0.09, "mean_absolute_difference_as_percent_of_the_mean_size": 6.3, "mean_absolute_difference_in_changes_between_members_as_percent_of_their_mean_size": 21.1}, "rev-vdW-DF2 against r²SCAN+rVV10": {"on_each_member's_sign": {"agree": 2, "disagree": 0}, "on_each_pair's_order": {"agree": 0, "disagree": 0, "too_close_to_tell": 1}, "mean_difference": -0.07, "mean_absolute_difference_as_percent_of_the_mean_size": 5.6, "mean_absolute_difference_in_changes_between_members_as_percent_of_their_mean_size": 84.2}, "ωB97M-V against r²SCAN+rVV10": {"on_each_member's_sign": {"agree": 2, "disagree": 0}, "on_each_pair's_order": {"agree": 1, "disagree": 0}, "mean_difference": 0.27, "mean_absolute_difference_as_percent_of_the_mean_size": 18.8, "mean_absolute_difference_in_changes_between_members_as_percent_of_their_mean_size": 105.3}, "RPBE against r²SCAN+rVV10": {"on_each_member's_sign": {"agree": 2, "disagree": 0}, "on_each_pair's_order": {"agree": 0, "disagree": 1}, "mean_difference": -0.1, "mean_absolute_difference_as_percent_of_the_mean_size": 11.1, "mean_absolute_difference_in_changes_between_members_as_percent_of_their_mean_size": 168.4}}}, {"quantity": "the largest rise on the whole way from the reactants to the products, any desorption included, in eV", "methods_and_checks": ["Plane-wave PAW DFT on slabs in the DFT code, with no zero-point terms. A learned potential proposed the structures, r²SCAN+rVV10 converged them, and any other method is a single point on those. This sort of step missed our check against measurements. Against 4 measured apparent activation energies, of silanes with silica's OH and of water with Al–CH₃, with zero-point terms added, r²SCAN+rVV10 was off by 0.27 eV on average (31% of their mean size), and too low in 2. On the same structures the error was 0.26 eV (30%) in HSE06-D3(BJ), 0.28 eV (33%) in rev-vdW-DF2, 0.48 eV (56%) in RPBE. Of 5 differences over 0.3 eV between those cases, r²SCAN+rVV10 had the right sign in 3, and was off by 0.45 eV (55%) on average. One reference was measured in supercritical CO₂, and one is our slope through two measured rates. No barrier of a metal precursor, or on a nitride, was checked. As a rough test of energies, one molecule's ligand exchanges in r²SCAN+rVV10 released this share of a whole cycle's measured heat, which includes the film's condensation: 72% for Al₂O₃. RPBE has no dispersion term, so can put a state that dispersion binds, as it does a large adsorbed molecule, far too high. The methods' agreement is therefore also counted without it."], "members": [{"member": "Al", "note": "Its own record lists a doubt.", "r²SCAN+rVV10": 1.53, "HSE06-D3(BJ)": 1.6, "rev-vdW-DF2": 1.38, "RPBE": 1.27, "ωB97M-V": 1.9}, {"member": "In", "r²SCAN+rVV10": 1.34, "HSE06-D3(BJ)": 1.45, "rev-vdW-DF2": 1.35, "RPBE": 1.4, "ωB97M-V": 1.51}], "agreement": {"margin": 0.03, "all methods but RPBE": {"on_each_member's_sign": {"agree": 2, "disagree": 0}, "on_each_pair's_order": {"agree": 0, "disagree": 0, "too_close_to_tell": 1}}, "all methods": {"on_each_member's_sign": {"agree": 2, "disagree": 0}, "on_each_pair's_order": {"agree": 0, "disagree": 1}}, "HSE06-D3(BJ) against r²SCAN+rVV10": {"on_each_member's_sign": {"agree": 2, "disagree": 0}, "on_each_pair's_order": {"agree": 1, "disagree": 0}, "mean_difference": 0.09, "mean_absolute_difference_as_percent_of_the_mean_size": 6.3, "mean_absolute_difference_in_changes_between_members_as_percent_of_their_mean_size": 21.1}, "rev-vdW-DF2 against r²SCAN+rVV10": {"on_each_member's_sign": {"agree": 2, "disagree": 0}, "on_each_pair's_order": {"agree": 0, "disagree": 0, "too_close_to_tell": 1}, "mean_difference": -0.07, "mean_absolute_difference_as_percent_of_the_mean_size": 5.6, "mean_absolute_difference_in_changes_between_members_as_percent_of_their_mean_size": 84.2}, "ωB97M-V against r²SCAN+rVV10": {"on_each_member's_sign": {"agree": 2, "disagree": 0}, "on_each_pair's_order": {"agree": 1, "disagree": 0}, "mean_difference": 0.27, "mean_absolute_difference_as_percent_of_the_mean_size": 18.8, "mean_absolute_difference_in_changes_between_members_as_percent_of_their_mean_size": 105.3}, "RPBE against r²SCAN+rVV10": {"on_each_member's_sign": {"agree": 2, "disagree": 0}, "on_each_pair's_order": {"agree": 0, "disagree": 1}, "mean_difference": -0.1, "mean_absolute_difference_as_percent_of_the_mean_size": 11.1, "mean_absolute_difference_in_changes_between_members_as_percent_of_their_mean_size": 168.4}}}, {"quantity": "the saddle's energy from the gas, in eV", "methods_and_checks": ["Plane-wave PAW DFT on slabs in the DFT code, with no zero-point terms. A learned potential proposed the structures, r²SCAN+rVV10 converged them, and any other method is a single point on those. This sort of step missed our check against measurements. Against 4 measured apparent activation energies, of silanes with silica's OH and of water with Al–CH₃, with zero-point terms added, r²SCAN+rVV10 was off by 0.27 eV on average (31% of their mean size), and too low in 2. On the same structures the error was 0.26 eV (30%) in HSE06-D3(BJ), 0.28 eV (33%) in rev-vdW-DF2, 0.48 eV (56%) in RPBE. Of 5 differences over 0.3 eV between those cases, r²SCAN+rVV10 had the right sign in 3, and was off by 0.45 eV (55%) on average. One reference was measured in supercritical CO₂, and one is our slope through two measured rates. No barrier of a metal precursor, or on a nitride, was checked. As a rough test of energies, one molecule's ligand exchanges in r²SCAN+rVV10 released this share of a whole cycle's measured heat, which includes the film's condensation: 72% for Al₂O₃. RPBE has no dispersion term, so can put a state that dispersion binds, as it does a large adsorbed molecule, far too high. The methods' agreement is therefore also counted without it."], "members": [{"member": "Al", "note": "Its own record lists a doubt.", "r²SCAN+rVV10": 0.76, "HSE06-D3(BJ)": 0.84, "rev-vdW-DF2": 0.67, "RPBE": 1.09, "ωB97M-V": 1.18}, {"member": "In", "r²SCAN+rVV10": 0.56, "HSE06-D3(BJ)": 0.65, "rev-vdW-DF2": 0.61, "RPBE": 1.24, "ωB97M-V": 0.77}], "agreement": {"margin": 0.03, "all methods but RPBE": {"on_each_member's_sign": {"agree": 2, "disagree": 0}, "on_each_pair's_order": {"agree": 1, "disagree": 0}}, "all methods": {"on_each_member's_sign": {"agree": 2, "disagree": 0}, "on_each_pair's_order": {"agree": 0, "disagree": 1}}, "HSE06-D3(BJ) against r²SCAN+rVV10": {"on_each_member's_sign": {"agree": 2, "disagree": 0}, "on_each_pair's_order": {"agree": 1, "disagree": 0}, "mean_difference": 0.085, "mean_absolute_difference_as_percent_of_the_mean_size": 12.9, "mean_absolute_difference_in_changes_between_members_as_percent_of_their_mean_size": 5.0}, "rev-vdW-DF2 against r²SCAN+rVV10": {"on_each_member's_sign": {"agree": 2, "disagree": 0}, "on_each_pair's_order": {"agree": 1, "disagree": 0}, "mean_difference": -0.02, "mean_absolute_difference_as_percent_of_the_mean_size": 10.6, "mean_absolute_difference_in_changes_between_members_as_percent_of_their_mean_size": 70.0}, "ωB97M-V against r²SCAN+rVV10": {"on_each_member's_sign": {"agree": 2, "disagree": 0}, "on_each_pair's_order": {"agree": 1, "disagree": 0}, "mean_difference": 0.315, "mean_absolute_difference_as_percent_of_the_mean_size": 47.7, "mean_absolute_difference_in_changes_between_members_as_percent_of_their_mean_size": 105.0}, "RPBE against r²SCAN+rVV10": {"on_each_member's_sign": {"agree": 2, "disagree": 0}, "on_each_pair's_order": {"agree": 0, "disagree": 1}, "mean_difference": 0.505, "mean_absolute_difference_as_percent_of_the_mean_size": 76.5, "mean_absolute_difference_in_changes_between_members_as_percent_of_their_mean_size": 175.0}}}, {"quantity": "the adsorption energy, in eV", "methods_and_checks": ["Plane-wave PAW DFT on slabs in the DFT code, with no zero-point terms. A learned potential proposed the structures, r²SCAN+rVV10 converged them, and any other method is a single point on those. This sort of step missed our check against measurements. Against 4 measured apparent activation energies, of silanes with silica's OH and of water with Al–CH₃, with zero-point terms added, r²SCAN+rVV10 was off by 0.27 eV on average (31% of their mean size), and too low in 2. On the same structures the error was 0.26 eV (30%) in HSE06-D3(BJ), 0.28 eV (33%) in rev-vdW-DF2, 0.48 eV (56%) in RPBE. Of 5 differences over 0.3 eV between those cases, r²SCAN+rVV10 had the right sign in 3, and was off by 0.45 eV (55%) on average. One reference was measured in supercritical CO₂, and one is our slope through two measured rates. No barrier of a metal precursor, or on a nitride, was checked. As a rough test of energies, one molecule's ligand exchanges in r²SCAN+rVV10 released this share of a whole cycle's measured heat, which includes the film's condensation: 72% for Al₂O₃. RPBE has no dispersion term, so can put a state that dispersion binds, as it does a large adsorbed molecule, far too high. The methods' agreement is therefore also counted without it."], "members": [{"member": "Al", "note": "Its own record lists a doubt.", "r²SCAN+rVV10": -0.76, "HSE06-D3(BJ)": -0.76, "rev-vdW-DF2": -0.71, "RPBE": -0.18, "ωB97M-V": -0.72}, {"member": "In", "r²SCAN+rVV10": -0.79, "HSE06-D3(BJ)": -0.8, "rev-vdW-DF2": -0.73, "RPBE": -0.16, "ωB97M-V": -0.74}], "agreement": {"margin": 0.03, "all methods but RPBE": {"on_each_member's_sign": {"agree": 2, "disagree": 0}, "on_each_pair's_order": {"agree": 0, "disagree": 0, "too_close_to_tell": 1}}, "all methods": {"on_each_member's_sign": {"agree": 2, "disagree": 0}, "on_each_pair's_order": {"agree": 0, "disagree": 0, "too_close_to_tell": 1}}, "HSE06-D3(BJ) against r²SCAN+rVV10": {"on_each_member's_sign": {"agree": 2, "disagree": 0}, "on_each_pair's_order": {"agree": 0, "disagree": 0, "too_close_to_tell": 1}, "mean_difference": -0.005, "mean_absolute_difference_as_percent_of_the_mean_size": 0.6, "mean_absolute_difference_in_changes_between_members_as_percent_of_their_mean_size": 33.3}, "rev-vdW-DF2 against r²SCAN+rVV10": {"on_each_member's_sign": {"agree": 2, "disagree": 0}, "on_each_pair's_order": {"agree": 0, "disagree": 0, "too_close_to_tell": 1}, "mean_difference": 0.055, "mean_absolute_difference_as_percent_of_the_mean_size": 7.1, "mean_absolute_difference_in_changes_between_members_as_percent_of_their_mean_size": 33.3}, "ωB97M-V against r²SCAN+rVV10": {"on_each_member's_sign": {"agree": 2, "disagree": 0}, "on_each_pair's_order": {"agree": 0, "disagree": 0, "too_close_to_tell": 1}, "mean_difference": 0.045, "mean_absolute_difference_as_percent_of_the_mean_size": 5.8, "mean_absolute_difference_in_changes_between_members_as_percent_of_their_mean_size": 33.3}, "RPBE against r²SCAN+rVV10": {"on_each_member's_sign": {"agree": 2, "disagree": 0}, "on_each_pair's_order": {"agree": 0, "disagree": 0, "too_close_to_tell": 1}, "mean_difference": 0.605, "mean_absolute_difference_as_percent_of_the_mean_size": 78.1, "mean_absolute_difference_in_changes_between_members_as_percent_of_their_mean_size": 166.7}}}, {"quantity": "the reaction energy, in eV", "methods_and_checks": ["Plane-wave PAW DFT on slabs in the DFT code, with no zero-point terms. A learned potential proposed the structures, r²SCAN+rVV10 converged them, and any other method is a single point on those. This sort of step missed our check against measurements. Against 4 measured apparent activation energies, of silanes with silica's OH and of water with Al–CH₃, with zero-point terms added, r²SCAN+rVV10 was off by 0.27 eV on average (31% of their mean size), and too low in 2. On the same structures the error was 0.26 eV (30%) in HSE06-D3(BJ), 0.28 eV (33%) in rev-vdW-DF2, 0.48 eV (56%) in RPBE. Of 5 differences over 0.3 eV between those cases, r²SCAN+rVV10 had the right sign in 3, and was off by 0.45 eV (55%) on average. One reference was measured in supercritical CO₂, and one is our slope through two measured rates. No barrier of a metal precursor, or on a nitride, was checked. As a rough test of energies, one molecule's ligand exchanges in r²SCAN+rVV10 released this share of a whole cycle's measured heat, which includes the film's condensation: 72% for Al₂O₃. RPBE has no dispersion term, so can put a state that dispersion binds, as it does a large adsorbed molecule, far too high. The methods' agreement is therefore also counted without it."], "members": [{"member": "Al", "note": "Its own record lists a doubt.", "r²SCAN+rVV10": -1.29, "HSE06-D3(BJ)": -1.21, "rev-vdW-DF2": -1.23, "RPBE": -1.21, "ωB97M-V": -1.21}, {"member": "In", "r²SCAN+rVV10": -0.7, "HSE06-D3(BJ)": -0.63, "rev-vdW-DF2": -0.64, "RPBE": -0.66, "ωB97M-V": -0.62}], "agreement": {"margin": 0.03, "all methods but RPBE": {"on_each_member's_sign": {"agree": 2, "disagree": 0}, "on_each_pair's_order": {"agree": 1, "disagree": 0}}, "all methods": {"on_each_member's_sign": {"agree": 2, "disagree": 0}, "on_each_pair's_order": {"agree": 1, "disagree": 0}}, "HSE06-D3(BJ) against r²SCAN+rVV10": {"on_each_member's_sign": {"agree": 2, "disagree": 0}, "on_each_pair's_order": {"agree": 1, "disagree": 0}, "mean_difference": 0.075, "mean_absolute_difference_as_percent_of_the_mean_size": 7.5, "mean_absolute_difference_in_changes_between_members_as_percent_of_their_mean_size": 1.7}, "rev-vdW-DF2 against r²SCAN+rVV10": {"on_each_member's_sign": {"agree": 2, "disagree": 0}, "on_each_pair's_order": {"agree": 1, "disagree": 0}, "mean_difference": 0.06, "mean_absolute_difference_as_percent_of_the_mean_size": 6.0, "mean_absolute_difference_in_changes_between_members_as_percent_of_their_mean_size": 0.0}, "ωB97M-V against r²SCAN+rVV10": {"on_each_member's_sign": {"agree": 2, "disagree": 0}, "on_each_pair's_order": {"agree": 1, "disagree": 0}, "mean_difference": 0.08, "mean_absolute_difference_as_percent_of_the_mean_size": 8.0, "mean_absolute_difference_in_changes_between_members_as_percent_of_their_mean_size": 0.0}, "RPBE against r²SCAN+rVV10": {"on_each_member's_sign": {"agree": 2, "disagree": 0}, "on_each_pair's_order": {"agree": 1, "disagree": 0}, "mean_difference": 0.06, "mean_absolute_difference_as_percent_of_the_mean_size": 6.0, "mean_absolute_difference_in_changes_between_members_as_percent_of_their_mean_size": 6.8}}}]}